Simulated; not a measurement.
{"formula": "SnWF6", "space_group": "C2/c", "property": "Mössbauer parameters", "of": {"nucleus": "119Sn"}, "method": {"name": "r²SCAN", "program": "dft", "known_error": "In our tests its isomer shifts missed 27 measured ones by 0.12 mm/s on average, and its splittings were typically a quarter off, and too large for tin(II)."}, "notes": ["The parameters are for atoms at rest. Velocities are for the γ ray of 23.87 keV. They are calculated without the U, on the structure and in the magnetic order that r²SCAN+U gave. The splitting has the sign of eQVzz, for the excited level's tabulated quadrupole moment Q of −132 mb (Stone, IAEA, INDC(NDS)-0833, 2021).", "The hyperfine field rests on the calculated magnetic order, leaves out its orbital and dipolar parts, and isn't given as a value. At Sb in Pd₂MnSb it was 15% too large (Phys. Rev. C 13, OSTI 7362589).", "The isomer shift is against CaSnO₃ or SnO₂, from the density at the nucleus by a straight line that is fitted to the measured shifts of 27 sites. How well it ranks similar crystals hasn't been tested.", "Spin–orbit coupling is left out, which can move the gradients at and beside Sn and W. In our tests it moved some heavy elements' by next to nothing, and Bi's in Bi₂Se₃ by over half.", "The gradients are those of the magnetic state, whose order, uneven filling of the orbitals or slight distortion can give a site a gradient or an asymmetry that the structure's symmetry forbids.", "The remaining notes are on the crystal's structure and ground state.", "The gap in r²SCAN+U may be too narrow, but a U on Mo or W can also open a gap in a crystal that is really a metal.", "The magnetic orders were compared without spin–orbit coupling, which is strong on W, and can change which is lowest.", "r²SCAN+U can choose the wrong magnetic order, or give one to a crystal that really has none."], "caution": "The crystal's structure or ground state is in some doubt; see the notes after the results.", "structure": {"cell": {"a": 10.221, "b": 5.036, "c": 10.02, "beta": 102.92}, "sites": [["Sn", "4e", 0, 0.2476, 0.25], ["W", "4c", 0.25, 0.25, 0], ["F", "8f", 0.0831, 0.0836, 0.8761], ["F", "8f", 0.1438, 0.4317, 0.498], ["F", "8f", 0.1859, 0.1243, 0.1603]], "relaxed_in": "r²SCAN+U (U = 3 eV on W)", "starting_structure": "a calculated one from the Alexandria database"}, "values": {"sites": {"Sn": {"isomer_shift_mm_per_s": 3.98, "quadrupole_splitting_mm_per_s": 1.31, "Vzz_1e21_V_per_m2": -15.6, "asymmetry": 0.28, "Vzz_axis": "along b", "contact_hyperfine_field_T": null}}}, "ground_state": {"method": "r²SCAN+U", "program": "dft", "energy_above_hull_meV_per_atom": 0, "magnetic_order": "ferromagnetic", "kind_of_order_is_decided_in_this_method": false}, "notes_on_the_results": {"notes": ["At Sn the calculation gives a contact hyperfine field of −3.7 T, counted as positive along the crystal's net spin moment.", "By Löwdin's projections, Sn's valence shell holds 1.86 s and 0.95 p electrons, of which the p orbital along the axis of Vzz holds 0.41 electrons, and the two across it 0.27 each on average. These counts move charge from anions to cations, so they compare only between sites with like neighbours, and to about 0.03 electron. In our tests an imbalance of under 0.2 electron followed the gradient poorly. In a few test crystals an s electron was worth about +3.6 mm/s of shift, and a p electron −0.4.", "The remaining notes are on the crystal's structure and ground state.", "The magnetic order is undecided, since the lowest states are too close to rank with confidence.", "The gap depends on the order: in r²SCAN+U and on the same k-points, another state, with opposed spins and no net moment, has a gap that is 0.14 eV wider.", "The electrons with a U may settle in several states, and this is the lowest that a search found in this cell."]}, "run_times": {"this_property": ["r²SCAN single point (16 atoms, 50 k-points, spin-polarised): 38 s on 4 vCPUs (AMD EPYC).", "r²SCAN single point, 2 runs (16 atoms, 180 k-points, spin-polarised): 22 to 32 s each on 16 vCPUs (AMD EPYC).", "r²SCAN single point with electric field gradients (16 atoms, 180 k-points, spin-polarised): 22 s on 16 vCPUs (AMD EPYC).", "Together these used 23 vCPU-minutes."]}}